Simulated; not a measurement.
{"formula": "Fe2IrPt6", "space_group": "Fmmm", "property": "plasma frequency and Fermi velocity", "method": {"name": "r²SCAN", "program": "The DFT code and BoltzTraP2 26.3.1", "known_error": "In our tests on 28 metals, its plasma frequencies missed the measured ones by 13% in the median and were mostly too high, most of all in the magnets Fe and FeSn, at 1.7 and 2.6 times the measured."}, "notes": ["BoltzTraP2 interpolated the bands from 13860 irreducible k-points. The sums over the Fermi surface are at 300 K, without spin–orbit coupling. The plasma frequency is Drude's, unscreened. All electrons are taken to have one mean free path λ, which isn't calculated. Correlations that make electrons heavier are left out.", "These are the figures of the magnetic order that is given, and can change much with that order.", "The remaining notes are on the crystal's structure and ground state.", "r²SCAN puts the magnetic metals Cr, Fe and Co too low in energy beside many of their compounds, so one that has been made can seem unstable, most of all where that element is among its competing phases.", "r²SCAN can give a metal moments that are too large, or that the real one lacks, and can choose the wrong order."], "structure": {"cell": {"a": 3.876, "b": 11.634, "c": 11.666}, "sites": [["Fe", "8i", 0, 0, 0.342], ["Ir", "4a", 0, 0, 0], ["Pt", "8h", 0, 0.3362, 0], ["Pt", "16m", 0, 0.1572, 0.1696]], "relaxed_in": "r²SCAN", "starting_structure": "a calculated one from the Alexandria database"}, "values": {"plasma_frequency_eV": 3.62, "rms_fermi_velocity_1e5_m_per_s": 3.37, "resistivity_times_mean_free_path_1e-16_ohm_m2": 14.0, "lowest_plasma_frequency_eV": 3.19, "highest_plasma_frequency_eV": 4.08, "resistivity_times_mean_free_path_along_best_axis_1e-16_ohm_m2": 11.6, "resistivity_times_mean_free_path_along_worst_axis_1e-16_ohm_m2": 16.0}, "ground_state": {"method": "r²SCAN", "program": "dft", "energy_above_hull_meV_per_atom": 40, "magnetic_order": "antiferromagnetic"}, "notes_on_the_results": {"notes": ["The plasma frequency is 4.08 eV along a, 3.54 along c and 3.19 along b, with a root mean square of 3.62. On their own k-mesh, these sums have 0.65 states per eV and atom at the Fermi level.", "The resistivity times λ is 11.6 × 10⁻¹⁶ Ω m² along a, 15.4 along c and 16.0 along b, with a harmonic mean of 14.0."]}, "run_times": {"this_property": ["r²SCAN single point with band energies, 83 runs (18 atoms, 324 k-points, spin-polarised): from 32 s (bands at 66 k-points) to 3.0 min (bands at 330 k-points) on 16 vCPUs, summing to 2.5 h.", "BoltzTraP2, band interpolation and Boltzmann transport, 5 runs (18 atoms, 20 bands): from 7 s (66 irreducible k-points) to 47 s (2,316 irreducible k-points) on 4 vCPUs (AMD EPYC), summing to 84 s.", "BoltzTraP2, band interpolation and Boltzmann transport, 2 runs (18 atoms, 20 bands): 3.0 min (6,720 irreducible k-points) and 16 min (13,860 irreducible k-points) on 32 vCPUs.", "Together these used 51 vCPU-hours."]}}